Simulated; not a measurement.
{"formula": "AgTaF6", "space_group": "C2/m", "property": "orbital make-up of the electronic states", "method": {"name": "r²SCAN, with Löwdin's projections of the states", "program": "our DFT code", "known_error": "In our tests on 61 crystals, our DFT code and VASP agreed within 0.05 eV on a centre and 1 point on a share nine times in ten, but another choice of orbitals often changes a share by 10 to 60% of itself, and typically moves a centre by 0.1 eV, or by 0.3 for an early metal's d and 0.7 for a metal's p."}, "notes": ["Our DFT code projects the states on free atoms' orbitals, made orthogonal by Löwdin's method, and our own script averages over energy, so counts and shares are approximate.", "A shell's centre is the mean energy of the middle 80% of its filled states, over all its element's atoms, and its marks are the means around their 10% and 90% points. Its count includes its share of the bonds, so a formally empty shell has one too.", "What a shell has below the lowest energy that is counted, as in the 2s bands of N, O and F, is left out, so its count can be short.", "Energies are from the valence-band top, and states are counted down to −12 eV. A shell may have gaps between its marks, so its centre is a mean and needn't be a level. Weight in a distant band can pull a mark far out, and the centre too.", "The shares of the highest filled and the lowest empty state are means over any states that are degenerate with them. Those within 0.3 eV can differ, since a flatter band nearby can outweigh that state.", "The rest of the states lies in shells that aren't named, such as most elements' outer s, or in no orbital, as between the atoms. At the lowest empty state it is so large that the named shells are a poor description. Most metals' empty p shells aren't projected on, so their neighbours' counts and shares take in part of that weight.", "These states are calculated without spin–orbit coupling, which would split Ta 5d.", "The remaining notes are on the crystal's structure and ground state.", "r²SCAN puts Cu's and Ag's filled d levels too high, so such a compound's gap is typically 1 to 2 eV too narrow, and can close.", "With spin–orbit coupling a gap in r²SCAN is usually too narrow, so it needn't be nearer the real one than the gap without."], "values": {"filled_shells": {"Ag 4d": {"electrons_per_atom": 10.0, "centre_eV": -0.59, "lower_mark_eV": -1.6, "upper_mark_eV": -0.2}, "Ta 5d": {"electrons_per_atom": 2.0, "centre_eV": -5.77, "lower_mark_eV": -6.5, "upper_mark_eV": -5.1}, "F 2p": {"electrons_per_atom": 5.5, "centre_eV": -4.35, "lower_mark_eV": -6.1, "upper_mark_eV": -3.3}}, "shares_within_0.3_eV_of_the_valence_band_top_percent": {"Ag 4d": 88, "F 2p": 9, "Ta 5d": 1, "the rest": 1}, "shares_within_0.3_eV_of_the_conduction_band_bottom_percent": {"Ta 5d": 71, "F 2p": 21, "the rest": 8}, "shares_of_the_highest_filled_state_percent": {"Ag 4d": 86, "F 2p": 13, "the rest": 1}, "shares_of_the_lowest_empty_state_percent": {"Ta 5d": 29, "F 2p": 10, "the rest": 60}}, "structure": {"cell": {"a": 8.174, "b": 6.468, "c": 5.407, "beta": 114.67}, "sites": [["Ag", "2a", 0, 0, 0], ["Ta", "2d", 0, 0.5, 0.5], ["F", "4i", 0.2584, 0, 0.4676], ["F", "8j", 0.0656, 0.2925, 0.7753]], "relaxed_in": "r²SCAN", "starting_structure": "a calculated one from the Alexandria database"}, "ground_state": {"method": "r²SCAN", "program": "our DFT code", "energy_above_hull_meV_per_atom": 10, "magnetic_order": "none"}, "notes_on_the_results": {"notes": ["The remaining notes are on the crystal's structure and ground state.", "The crystal lies 10 meV per atom above another structure of this formula, a measured one (COD 1509333) in space group P4_2/mcm."]}, "run_times": {"this_property": ["Our DFT code, r²SCAN single point with density of states (8 atoms, 5×5×5 k-mesh, 1,584-point k-mesh for the density of states): 13 s on 16 vCPUs (AMD EPYC)."]}}